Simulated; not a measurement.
{"formula": "Sc2ZrP3", "space_group": "Pnma", "property": "relaxed structure and formation energy", "method": {"name": "r²SCAN", "program": "dft", "known_error": "On compounds other than oxides and halides in our tests, it missed measured formation enthalpies by 0.06 eV per atom and volumes by 1.6% on average. Its competing phases and elements may have used any of our builds. Put on one zero, their energies agreed within 0.13 meV per atom in nine of ten, but about one magnetic run in fifty ended in another state."}, "notes": ["A learned potential took the relaxation's first steps, and DFT finished it. No distortion of lower symmetry was looked for, except any that an order of spins or orbitals brings, so the crystal may be unstable against one.", "The hull is built from a list of measured and predicted phases of these elements, in the same method. Most of those were relaxed by a learned potential and then loosely by DFT, which in a few left the potential's cell as it was.", "In our tests the cohesive energies of 22 transition metals missed by 0.4 eV per atom on average, and a compound carries its elements' errors in proportion.", "The states at the Fermi level are averaged over about 0.1 eV.", "A label such as Sc1 counts that element's sites, in the structure's order.", "The formation energy is relative to hcp Sc (ferromagnetic in r²SCAN, unlike the real metal; the moments lower that metal by about 40 meV per Sc atom), ω-Zr (lower in r²SCAN than its usual form) and black P (measured enthalpies usually start from red P or else from white P, which lies higher)."], "values": {"formation_energy_eV_per_atom": -1.663, "energy_above_hull_meV_per_atom": 0, "cohesive_energy_eV_per_atom": 5.65, "band_gap_eV": 0.0, "states_at_fermi_level_per_eV_per_atom": 0.23, "unenhanced_sommerfeld_coefficient_mJ_per_K2_per_mol_of_atoms": 0.54, "density_g_per_cm3": 4.07, "volume_Å3_per_atom": 18.62, "magnetic_order": "none", "dimensions_of_bonding": 3, "is_polar": false, "nearest_neighbours_Å": {"Sc–P": 2.64, "Zr–P": 2.64}, "neighbours": {"Sc1": "6 P at 2.65 Å, 7 Sc (5 at 3.74 and 2 at 3.76 Å) and 5 Zr (2 at 3.74 and 3 at 3.75 Å) [ScP₆ octahedron]", "Sc2": "6 P (2 at 2.64, 3 at 2.65 and 1 at 2.66 Å), 7 Sc (3 at 3.74, 2 at 3.75 and 2 at 3.76 Å) and 5 Zr (2 at 3.74, 2 at 3.75 and 1 at 3.77 Å) [ScP₆ octahedron]", "Zr": "6 P (2 at 2.64, 2 at 2.65 and 2 at 2.66 Å), 10 Sc (4 at 3.74, 5 at 3.75 and 1 at 3.77 Å) and 2 Zr at 3.76 Å [ZrP₆ octahedron]", "P1": "3 Sc (1 at 2.64 and 2 at 2.65 Å) and 3 Zr (2 at 2.65 and 1 at 2.66 Å)", "P2": "2 Zr at 2.64 Å and 4 Sc at 2.65 Å", "P3": "5 Sc (1 at 2.64, 3 at 2.65 and 1 at 2.66 Å) and 1 Zr at 2.66 Å"}, "lowest_mixture_of_other_formulas": [{"formula": "Sc3ZrP4", "space_group": "Cmmm", "share_of_atoms": 0.889, "formation_energy_eV_per_atom": -1.676, "structure_is_from": "Alexandria"}, {"formula": "ZrP", "space_group": "P6_3/mmc", "share_of_atoms": 0.111, "formation_energy_eV_per_atom": -1.557, "structure_is_from": "the Materials Project"}], "energy_above_that_mixture_meV_per_atom": 0}, "structure": {"cell": {"a": 7.495, "b": 5.301, "c": 11.248}, "sites": [["Sc", "4c", 0.1245, 0.25, 0.083], ["Sc", "4c", 0.1243, 0.25, 0.7507], ["Zr", "4c", 0.1251, 0.25, 0.4157], ["P", "4c", 0.3745, 0.25, 0.9166], ["P", "4c", 0.3749, 0.25, 0.2497], ["P", "4c", 0.3745, 0.25, 0.5835]], "relaxed_in": "r²SCAN", "before_relaxation": {"source": "a calculated one from the Alexandria database", "space_group": "Pnma", "cell": {"a": 7.482, "b": 5.312, "c": 11.236}, "sites": [["Sc", "4c", 0.1248, 0.25, 0.0832], ["Sc", "4c", 0.1246, 0.25, 0.7504], ["Zr", "4c", 0.1237, 0.25, 0.4163], ["P", "4c", 0.3735, 0.25, 0.9162], ["P", "4c", 0.3746, 0.25, 0.2496], ["P", "4c", 0.3752, 0.25, 0.5839]]}}, "notes_on_the_results": {"notes": ["Through its 6 P, Sc1 shares edges with 7 Sc and 5 Zr, and corners with 6 Sc (Sc–P–Sc 180°). Through its 6 P, Sc2 shares edges with 7 Sc and 5 Zr, and corners with 4 Sc (Sc–P–Sc 179 to 180°) and 2 Zr. Through its 6 P, Zr shares edges with 10 Sc and 2 Zr, and corners with 2 Sc and 4 Zr (Zr–P–Zr 180°).", "Another structure of this formula, one from our own calculations in space group P-3m1, lies 3 meV per atom above the crystal, which counts as a tie, and has nearly the same volume.", "The relaxed crystal is itself among the listed phases, one from Alexandria.", "No lower state came from starting with parallel spins."]}, "run_times": {"relaxation_and_ground_state": ["The learned potential PET-MAD, first guess at the structure, which DFT may not use (24 atoms): 10 s on 4 vCPUs (Intel Xeon).", "r²SCAN single point, 2 runs (24 atoms): 18 s (80 k-points, light settings) and 28 s (24 k-points, spin-polarised) on 4 vCPUs (AMD EPYC).", "r²SCAN single point, 3 runs (24 atoms): from 14 s (210 k-points) to 15 s (80 k-points, spin-polarised, light settings) on 16 vCPUs (AMD EPYC), summing to 44 s.", "r²SCAN relaxation (24 atoms, 96 k-points, 5 steps): 28 s on 16 vCPUs (AMD EPYC).", "r²SCAN single point with band energies (24 atoms, 108 k-points, bands at 126 k-points): 30 s on 16 vCPUs (AMD EPYC).", "Together these used 31 vCPU-minutes."]}}